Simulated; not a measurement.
{"formula": "ScTi2Pt9", "space_group": "P4/mmm", "property": "orbital make-up of the electronic states", "method": {"name": "r²SCAN, with Löwdin's projections of the states", "program": "our DFT code", "known_error": "In our tests on 61 crystals, our DFT code and VASP agreed within 0.05 eV on a centre and 1 point on a share nine times in ten, but another choice of orbitals often changes a share by 10 to 60% of itself, and typically moves a centre by 0.1 eV, or by 0.3 for an early metal's d and 0.7 for a metal's p."}, "notes": ["Our DFT code projects the states on free atoms' orbitals, made orthogonal by Löwdin's method, and our own script averages over energy, so counts and shares are approximate.", "A shell's centre is the mean energy of the middle 80% of its filled states, over all its element's atoms, and its marks are the means around their 10% and 90% points. Its count includes its share of the bonds, so a formally empty shell has one too.", "Energies are from the Fermi level, and states are counted down to −12 eV, or −17 for Sc 3d and Ti 3d. A shell may have gaps between its marks, so its centre is a mean and needn't be a level. Weight in a distant band can pull a mark far out, and the centre too.", "Densities of states are of both spins, and are converged to about 5%, except beside narrow peaks and in dips. Those at the Fermi level are averaged over about 0.1 eV, so beside a steep edge they take in its tail.", "The rest of the states lies in shells that aren't named, such as most elements' outer s, or in no orbital, as between the atoms. Most metals' empty p shells aren't projected on, so their neighbours' counts and shares take in part of that weight.", "The d shell of Sc is wide enough to take in part of the neighbours' states, so its weight in the filled states and at the Fermi level can be too high.", "These states are calculated without spin–orbit coupling, which would split Pt 5d."], "values": {"filled_shells": {"Sc 3d": {"electrons_per_atom": 1.8, "centre_eV": -3.39, "lower_mark_eV": -6.2, "upper_mark_eV": -1.0}, "Ti 3d": {"electrons_per_atom": 2.7, "centre_eV": -3.23, "lower_mark_eV": -6.2, "upper_mark_eV": -0.9}, "Pt 5d": {"electrons_per_atom": 9.0, "centre_eV": -3.8, "lower_mark_eV": -6.1, "upper_mark_eV": -1.3}}, "states_at_the_fermi_level_per_eV_per_atom": 0.31, "mean_states_per_eV_per_atom_in_ranges_from_the_fermi_level": {"−1.5 to 0 eV": 0.68, "−0.3 to 0 eV": 0.49, "0 to 0.3 eV": 0.23, "0 to 1.5 eV": 0.89}, "shares_at_the_fermi_level_percent": {"Pt 5d": 87, "Ti 3d": 7, "Sc 3d": 1, "the rest": 5}, "states_at_the_fermi_level_per_eV_per_atom_of_its_element": {"Sc 3d": 0.042, "Ti 3d": 0.13, "Pt 5d": 0.36}}, "structure": {"cell": {"a": 3.939, "c": 11.818}, "sites": [["Sc", "1a", 0, 0, 0], ["Ti", "2g", 0, 0, 0.3324], ["Pt", "1c", 0.5, 0.5, 0], ["Pt", "2e", 0, 0.5, 0.5], ["Pt", "2h", 0.5, 0.5, 0.3363], ["Pt", "4i", 0, 0.5, 0.1731]], "relaxed_in": "r²SCAN", "starting_structure": "a calculated one from the Alexandria database"}, "ground_state": {"method": "r²SCAN", "program": "our DFT code", "energy_above_hull_meV_per_atom": 0, "magnetic_order": "none"}, "notes_on_the_results": {"notes": ["Within 1.5 eV of the Fermi level the density of states, per eV and atom and averaged over about 0.1 eV, is highest (1.86) at +0.90 eV. Within 1.5 eV of the Fermi level it is lowest (0.095) at +0.35 eV."]}, "run_times": {"this_property": ["Our DFT code, r²SCAN single point with density of states (12 atoms, 243 k-points, 1,734-point k-mesh for the density of states): 24 s on 16 vCPUs (AMD EPYC)."]}}